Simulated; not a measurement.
{"formula": "Ca5MnBr12", "space_group": "C2/m", "property": "Bader charges", "method": {"name": "r²SCAN+U+rVV10 (U = 1.7 eV on Mn), with Bader's analysis of the density", "program": "our DFT code", "known_error": "In our tests on over 100 crystals, our DFT code's and VASP's mean charges of an element differed by 0.01 e in the median, and by about 0.3 e at most, in perchlorates, where our DFT code's match a calculation with all the electrons."}, "notes": ["A Bader charge is not an oxidation state: in a salt it's usually smaller, and in an alloy it also counts how the atoms share the space.", "Our own script averages the atoms' charges, and gives any maximum of the density on a bond between two like atoms of a non-metal or metalloid to those atoms.", "The remaining notes are on the crystal's structure and ground state.", "In our tests on five chlorides and bromides, the gap in r²SCAN with a U was up to 1.5 eV too narrow.", "r²SCAN+U+rVV10 can choose the wrong magnetic order, or give one to a crystal that really has none."], "caution": "The crystal's structure or ground state is in some doubt; see the notes after the results.", "structure": {"cell": {"a": 7.205, "b": 12.479, "c": 12.752, "beta": 79.15}, "sites": [["Ca", "2a", 0, 0, 0], ["Ca", "4g", 0, 0.3334, 0], ["Ca", "4h", 0, 0.1667, 0.5], ["Mn", "2d", 0, 0.5, 0.5], ["Br", "4i", 0.1448, 0, 0.6213], ["Br", "4i", 0.2904, 0, 0.1269], ["Br", "8j", 0.117, 0.3426, 0.6213], ["Br", "8j", 0.2086, 0.167, 0.873]], "relaxed_in": "r²SCAN+U+rVV10 (U = 1.7 eV on Mn)", "starting_structure": "a calculated one from the Alexandria database"}, "values": {"mean_charges_e": {"Ca": 1.56, "Mn": 1.36, "Br": -0.76}, "mean_basin_volumes_Å3": {"Ca": 13.6, "Mn": 12.6, "Br": 39.8}}, "ground_state": {"method": "r²SCAN+U+rVV10", "program": "our DFT code", "energy_above_hull_meV_per_atom": 8, "magnetic_order": "ferromagnetic", "kind_of_order_is_decided_in_this_method": false}, "notes_on_the_results": {"notes": ["The remaining notes are on the crystal's structure and ground state.", "The magnetic order is undecided, since the lowest states are too close to rank with confidence. The spins lie 7.2 Å or more apart and hardly couple, so they would be paramagnetic at all but the lowest temperatures.", "The gap depends on the order: in r²SCAN+U+rVV10 and on the same k-points, another state, with opposed spins and no net moment, has a gap that is 0.10 eV wider."]}, "run_times": {"this_property": ["Our DFT code, r²SCAN+U+rVV10 single point with Bader charges (18 atoms, 108 k-points, spin-polarised): 79 s on 16 vCPUs (Intel Xeon)."]}}